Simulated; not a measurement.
{"series": "Ions by the loss of NH2 from SnHₙ(NH2), in the gas", "what_changes": "the number of H ligands, n", "about": "These values are gathered from the members' own records, and the series may have further members that aren't given here. A pair of members is compared in the methods that have both. The methods disagree on it if two put it in opposite orders, each by more than any stated margin, and it's otherwise too close to tell if one is within that margin. Signs are counted likewise. A percentage is null where the mean size is within the margin. Agreement between methods doesn't show that they're right.", "quantities": [{"quantity": "the threshold at 0 K of dissociative attachment, with the electron on what is lost, in eV", "methods_and_checks": ["A threshold is the least energy that an electron has to bring for the parts at rest, with no barrier or resonance calculated, and a negative one means that the step gives out energy. Single points in PySCF, in a triple-zeta basis with diffuse functions (quadruple zeta for CCSD(T)), on ωB97X-D3(BJ) structures, with a shared spin–orbit shift and, unless the value is vertical, zero-point energy. A member may never have been made. Each ion has the lowest form that any start reached. Other isomers weren't searched for, and may lie lower. Thresholds of attachment aren't checked against measurements."], "members": [{"member": "e⁻ + Sn(NH2) → Sn + NH2⁻", "note": "One determinant may give only part of the spin–orbit lowering of the free Sn, so thresholds that produce it may be too high.", "ωB97M-V": 2.35, "PBE0-D3(BJ)": 2.43, "r²SCAN-D4": 2.44, "B2GP-PLYP-D3(BJ)": 2.38, "CCSD(T)": 2.29}, {"member": "e⁻ + SnH(NH2) → SnH + NH2⁻", "ωB97M-V": 2.5, "PBE0-D3(BJ)": 2.57, "r²SCAN-D4": 2.54, "B2GP-PLYP-D3(BJ)": 2.54, "CCSD(T)": 2.48}, {"member": "e⁻ + SnH2(NH2) → SnH2 + NH2⁻", "ωB97M-V": 1.41, "PBE0-D3(BJ)": 1.56, "r²SCAN-D4": 1.61, "B2GP-PLYP-D3(BJ)": 1.41, "CCSD(T)": 1.33}, {"member": "e⁻ + SnH3(NH2) → SnH3 + NH2⁻", "ωB97M-V": 2.45, "PBE0-D3(BJ)": 2.48, "r²SCAN-D4": 2.37, "B2GP-PLYP-D3(BJ)": 2.46, "CCSD(T)": 2.43}], "agreement": {"margin": 0.05, "all methods": {"on_each_member's_sign": {"agree": 4, "disagree": 0}, "on_each_pair's_order": {"agree": 4, "disagree": 1, "too_close_to_tell": 1}}, "PBE0-D3(BJ) against ωB97M-V": {"on_each_member's_sign": {"agree": 4, "disagree": 0}, "on_each_pair's_order": {"agree": 4, "disagree": 0, "too_close_to_tell": 2}, "mean_difference": 0.0825, "mean_absolute_difference_as_percent_of_the_mean_size": 3.8, "mean_absolute_difference_in_changes_between_members_as_percent_of_their_mean_size": 11.0}, "r²SCAN-D4 against ωB97M-V": {"on_each_member's_sign": {"agree": 4, "disagree": 0}, "on_each_pair's_order": {"agree": 4, "disagree": 1, "too_close_to_tell": 1}, "mean_difference": 0.0625, "mean_absolute_difference_as_percent_of_the_mean_size": 4.7, "mean_absolute_difference_in_changes_between_members_as_percent_of_their_mean_size": 26.4}, "B2GP-PLYP-D3(BJ) against ωB97M-V": {"on_each_member's_sign": {"agree": 4, "disagree": 0}, "on_each_pair's_order": {"agree": 5, "disagree": 0, "too_close_to_tell": 1}, "mean_difference": 0.02, "mean_absolute_difference_as_percent_of_the_mean_size": 0.9, "mean_absolute_difference_in_changes_between_members_as_percent_of_their_mean_size": 4.2}, "CCSD(T) against ωB97M-V": {"on_each_member's_sign": {"agree": 4, "disagree": 0}, "on_each_pair's_order": {"agree": 5, "disagree": 0, "too_close_to_tell": 1}, "mean_difference": -0.045, "mean_absolute_difference_as_percent_of_the_mean_size": 2.1, "mean_absolute_difference_in_changes_between_members_as_percent_of_their_mean_size": 6.5}}}, {"quantity": "the threshold at 0 K of dissociative ionisation, in eV", "methods_and_checks": ["A threshold is the least energy that an electron has to bring for the parts at rest, with no barrier or resonance calculated, and a negative one means that the step gives out energy. Single points in PySCF, in a triple-zeta basis with diffuse functions (quadruple zeta for CCSD(T)), on ωB97X-D3(BJ) structures, with a shared spin–orbit shift and, unless the value is vertical, zero-point energy. A member may never have been made. Each ion has the lowest form that any start reached. Other isomers weren't searched for, and may lie lower. The check that follows covers only the members that are marked as within it. On 16 measured thresholds of dissociative ionisation (of halomethanes, three hydrides and three carbonyls), ωB97M-V is off by a mean of 0.25 eV (2.1%), which passes the limit of 3% that was set beforehand, as do its trends."], "members": [{"member": "e⁻ + Sn(NH2) → Sn⁺ + NH2 + 2 e⁻", "ωB97M-V": 10.06, "PBE0-D3(BJ)": 10.13, "r²SCAN-D4": 10.22, "B2GP-PLYP-D3(BJ)": 10.09, "CCSD(T)": 10.14}, {"member": "e⁻ + SnH(NH2) → SnH⁺ + NH2 + 2 e⁻", "ωB97M-V": 10.45, "PBE0-D3(BJ)": 10.46, "r²SCAN-D4": 10.55, "B2GP-PLYP-D3(BJ)": 10.45, "CCSD(T)": 10.5}, {"member": "e⁻ + SnH2(NH2) → SnH2⁺ (as loosely held pieces) + NH2 + 2 e⁻", "note": "SnH2⁺ has 2 stretched or broken Sn–H bonds (2.47 Å) and 1 new H–H contact at a bonding distance (0.76 Å). Without the long bonds, its pieces are Sn (Hirshfeld charge +0.86) and H2 (Hirshfeld charge +0.14). So this value isn't comparable with an intact ion's.", "ωB97M-V": 9.8, "PBE0-D3(BJ)": 9.86, "r²SCAN-D4": 9.96, "B2GP-PLYP-D3(BJ)": 9.67, "CCSD(T)": 9.8}, {"member": "e⁻ + SnH3(NH2) → SnH3⁺ + NH2 + 2 e⁻", "ωB97M-V": 10.68, "PBE0-D3(BJ)": 10.65, "r²SCAN-D4": 10.65, "B2GP-PLYP-D3(BJ)": 10.67, "CCSD(T)": 10.77}], "agreement": {"margin": 0.05, "all methods": {"on_each_member's_sign": {"agree": 4, "disagree": 0}, "on_each_pair's_order": {"agree": 6, "disagree": 0}}, "PBE0-D3(BJ) against ωB97M-V": {"on_each_member's_sign": {"agree": 4, "disagree": 0}, "on_each_pair's_order": {"agree": 6, "disagree": 0}, "mean_difference": 0.0275, "mean_absolute_difference_as_percent_of_the_mean_size": 0.4, "mean_absolute_difference_in_changes_between_members_as_percent_of_their_mean_size": 11.6}, "r²SCAN-D4 against ωB97M-V": {"on_each_member's_sign": {"agree": 4, "disagree": 0}, "on_each_pair's_order": {"agree": 6, "disagree": 0}, "mean_difference": 0.0975, "mean_absolute_difference_as_percent_of_the_mean_size": 1.1, "mean_absolute_difference_in_changes_between_members_as_percent_of_their_mean_size": 20.8}, "B2GP-PLYP-D3(BJ) against ωB97M-V": {"on_each_member's_sign": {"agree": 4, "disagree": 0}, "on_each_pair's_order": {"agree": 6, "disagree": 0}, "mean_difference": -0.0275, "mean_absolute_difference_as_percent_of_the_mean_size": 0.4, "mean_absolute_difference_in_changes_between_members_as_percent_of_their_mean_size": 16.2}, "CCSD(T) against ωB97M-V": {"on_each_member's_sign": {"agree": 4, "disagree": 0}, "on_each_pair's_order": {"agree": 6, "disagree": 0}, "mean_difference": 0.055, "mean_absolute_difference_as_percent_of_the_mean_size": 0.5, "mean_absolute_difference_in_changes_between_members_as_percent_of_their_mean_size": 9.9}}}, {"quantity": "the threshold at 0 K of dissociative attachment, with the electron on what remains, in eV", "methods_and_checks": ["A threshold is the least energy that an electron has to bring for the parts at rest, with no barrier or resonance calculated, and a negative one means that the step gives out energy. Single points in PySCF, in a triple-zeta basis with diffuse functions (quadruple zeta for CCSD(T)), on ωB97X-D3(BJ) structures, with a shared spin–orbit shift and, unless the value is vertical, zero-point energy. A member may never have been made. Each ion has the lowest form that any start reached. Other isomers weren't searched for, and may lie lower. Thresholds of attachment aren't checked against measurements."], "members": [{"member": "e⁻ + Sn(NH2) → Sn⁻ + NH2", "ωB97M-V": 1.91, "PBE0-D3(BJ)": 1.72, "r²SCAN-D4": 1.61, "B2GP-PLYP-D3(BJ)": 1.91, "CCSD(T)": 1.77}, {"member": "e⁻ + SnH(NH2) → SnH⁻ + NH2", "ωB97M-V": 2.09, "PBE0-D3(BJ)": 1.9, "r²SCAN-D4": 1.76, "B2GP-PLYP-D3(BJ)": 2.1, "CCSD(T)": 2.02}, {"member": "e⁻ + SnH2(NH2) → SnH2⁻ + NH2", "ωB97M-V": 0.94, "PBE0-D3(BJ)": 0.87, "r²SCAN-D4": 0.8, "B2GP-PLYP-D3(BJ)": 0.94, "CCSD(T)": 0.88}, {"member": "e⁻ + SnH3(NH2) → SnH3⁻ + NH2", "ωB97M-V": 1.26, "PBE0-D3(BJ)": 1.19, "r²SCAN-D4": 1.06, "B2GP-PLYP-D3(BJ)": 1.29, "CCSD(T)": 1.27}], "agreement": {"margin": 0.05, "all methods": {"on_each_member's_sign": {"agree": 4, "disagree": 0}, "on_each_pair's_order": {"agree": 6, "disagree": 0}}, "PBE0-D3(BJ) against ωB97M-V": {"on_each_member's_sign": {"agree": 4, "disagree": 0}, "on_each_pair's_order": {"agree": 6, "disagree": 0}, "mean_difference": -0.13, "mean_absolute_difference_as_percent_of_the_mean_size": 8.4, "mean_absolute_difference_in_changes_between_members_as_percent_of_their_mean_size": 11.7}, "r²SCAN-D4 against ωB97M-V": {"on_each_member's_sign": {"agree": 4, "disagree": 0}, "on_each_pair's_order": {"agree": 6, "disagree": 0}, "mean_difference": -0.242, "mean_absolute_difference_as_percent_of_the_mean_size": 15.6, "mean_absolute_difference_in_changes_between_members_as_percent_of_their_mean_size": 16.3}, "B2GP-PLYP-D3(BJ) against ωB97M-V": {"on_each_member's_sign": {"agree": 4, "disagree": 0}, "on_each_pair's_order": {"agree": 6, "disagree": 0}, "mean_difference": 0.01, "mean_absolute_difference_as_percent_of_the_mean_size": 0.6, "mean_absolute_difference_in_changes_between_members_as_percent_of_their_mean_size": 2.4}, "CCSD(T) against ωB97M-V": {"on_each_member's_sign": {"agree": 4, "disagree": 0}, "on_each_pair's_order": {"agree": 6, "disagree": 0}, "mean_difference": -0.065, "mean_absolute_difference_as_percent_of_the_mean_size": 4.5, "mean_absolute_difference_in_changes_between_members_as_percent_of_their_mean_size": 11.2}}}]}